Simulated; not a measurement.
{"property": "adsorption energy", "adsorbate": "H2O2", "adsorbate_name": "hydrogen peroxide", "adsorbate_formula": "H2O2", "surface": "TiN(111), with a full layer of O in the places of the next N, and H on one O in three", "series": ["Adsorption of oxidants on TiN(111), with a full layer of O in the places of the next N, and H on one O in three, changing the oxidant", "Adsorption of H2O2 on the metals, nitrides and oxides that meet in selective deposition, changing the surface", "Adsorption of H2O2 on TiN(111), changing how the surface is ended"], "definition": "The energy of the slab with one adsorbate, less those of the relaxed clean slab and the free adsorbate, so that a negative one means binding. It has no zero-point, thermal or spin–orbit term.", "method": "Plane-wave PAW DFT, with a dipole correction and Gaussian smearing of 0.2 eV, extrapolated to none. r²SCAN+rVV10 relaxed the slabs at a cutoff of 570 eV with a shifted 2×2 mesh, and their energies are single points with a shifted 3×3 mesh. rev-vdW-DF2 and vdW-DF2 each relaxed the lowest structure and its references again, with no search of its own (so a looser form may be lower in it) and with the slab scaled to its own lattice, at 510 eV (570 for vdW-DF2). The free adsorbate is in a box, at Γ with 0.01 eV of smearing. The DFT code's cutoffs are the middle of a smooth edge, and its single points have its search for lower electronic states. The slab's runs have no spin.", "slab": "The slab was cut from the bulk crystal, with 7 atomic layers, of which 4 are Ti. The lowest 3 are held at the bulk's places. A held layer of O covers its back. Its cell has 48 Ti, 36 N, 24 O and 4 H, and one adsorbate on one side, which is 1.08 per nm².", "search": "The learned potential PET-MAD with D3 and another learned potential proposed poses from 208 starts and 48 further moves. DFT took a few steps in 10 trials, and went on to relax 5. The search was for the whole molecule, and didn't look for its reactions, whose products may lie much lower. Starts were put in contact, so a barrier may lie between the gas and a structure here.", "known_errors": "This sort of face wasn't checked against measurements. On others r²SCAN+rVV10 mostly bound small adsorbates too strongly, with mean errors of 23% for atoms, radicals and CO on bare metals, 31% for other molecules there and 41% on bare conducting compounds. Against the RPA on its own structures, on Cu, Ru, Mo and TiN, r²SCAN+rVV10 bound molecules more strongly by 0.42 eV on average (44%, in 38 cases), and atoms and radicals by 0.45 eV (12%, in 17). rev-vdW-DF2 did so by 21% and 13%. In 70 random cases, two searches that were at least as thorough as this one differed by over 0.05 eV in five (by up to 1.2 eV, or about 50%), and in a sixth only one of them found a minimum with the molecule whole. So a lower structure is missed in a few per cent or more. In 25 cases, 1.3 to 2 times the area moved the energy by 0.02 eV on average (1%), and 0.19 at most. On ten metallic faces two more held layers moved CO's and O's energies by 0.06 eV on average (2%), and by 0.13 at most.", "notes": ["The full, ordered layer is an idealised ending."], "adsorption_energy_eV": {"r²SCAN+rVV10": -0.83, "rev-vdW-DF2": -0.77, "vdW-DF2": -0.68}, "agreement": "The 3 functionals agree on the sign. They span 0.15 eV, or 18% of r²SCAN+rVV10's value.", "lower_product_from_another_start": {"about": "So in r²SCAN+rVV10 the whole adsorbate is at best metastable. The barrier to this wasn't calculated and may be high, and other products may lie lower.", "binding": "It is split into 2 × OH (bonded to the surface's Ti). Within the adsorbate 1 O–O bond opened. Within the slab 3 Ti–N bonds opened.", "energy_from_the_same_zero_eV": {"r²SCAN+rVV10": -5.0, "rev-vdW-DF2": -4.51, "vdW-DF2": -5.47}}, "log10_of_the_desorption_rate_per_s": {"about": "Only an estimate, which takes the binding energy for the barrier. Its prefactor of 1e15 per second is assumed, and could be off by two or three powers of ten. Each 0.1 eV of error in the energy is about another, and r²SCAN+rVV10 mostly binds too strongly, so the true rate is probably higher, and may lie outside the range. A reaction may come first.", "150 °C": {"r²SCAN+rVV10": 5, "range_over_the_functionals": [5, 7]}, "300 °C": {"r²SCAN+rVV10": 8, "range_over_the_functionals": [8, 9]}}, "in_r²SCAN+rVV10": {"geometry": {"about": "A bond here is a distance within 0.4 Å of the sum of two covalent radii, or 0.3 Å with H.", "binding": "No atom of it is within bonding distance of the surface. It donates 2 hydrogen bonds and accepts 1 hydrogen bond.", "hydrogen_bonds_ang": [{"adsorbate O–H···O": 1.76}, {"surface O–H···O": 1.78}, {"adsorbate O–H···O": 1.86}], "height_of_its_lowest_O_over_the_outermost_O_ang": 2.26, "its_most_changed_bonds_free_and_adsorbed_ang": {"O–H": [[0.966, 0.985], [0.965, 0.981]], "O–O": [[1.451, 1.452]]}, "largest_move_in_the_slab_but_for_H_ang": {"Ti": 0.05}, "shortest_distance_to_its_periodic_images_ang": 8.26}, "parts_of_the_energy_eV": {"straining_the_slab": 0.09, "straining_the_adsorbate": 0.08, "joining_the_two_in_those_shapes": -1.0}, "rVV10's_term_within_the_whole_eV": -0.16, "bader_charges_e": {"net_on_the_adsorbate's_atoms": -0.02, "at_its_closest_bonds_before_and_after": {"surface H (which had bonds to 1 O)": [0.61, 0.65], "adsorbate O (which had bonds to 1 H and 1 O)": [-0.57, -0.63], "adsorbate H (which had bonds to 1 O)": [0.57, 0.61], "surface O (which had bonds to 3 Ti)": [-1.23, -1.26]}}, "dipole_of_the_free_adsorbate_debye": 1.75, "work_function_clean_and_covered_eV": [3.53, 4.54], "d_band_centre_of_the_clean_site_from_the_fermi_level_eV": {"Ti": 0.76}, "vibrations": {"about": "Harmonic and unscaled. The slab is fixed. Modes against the surface are rough, and those under 100 cm⁻¹ aren't listed.", "free_per_cm": [3758, 3757, 1439, 1333, 942, 377], "adsorbed_per_cm": [3474, 3369, 1516, 1445, 941, 745, 616, 236, 182, 171], "change_of_zero_point_energy_on_adsorption_eV": 0.08}, "structure": {"about": "In Å, from the slab's nearest atom, with z along the outward normal.", "cell_ang": [[10.347, 0.0, 0.0], [-5.174, 8.961, 0.0], [0.0, 0.0, 27.0]], "adsorbate": ["O 1.11 -1.96 2.29", "O 0.07 -0.97 2.54", "H 0.63 -2.58 1.70", "H 0.07 -0.47 1.69"], "nearest_atoms_of_the_slab": ["O 0.00 0.00 0.00", "H 2.30 -1.53 1.04", "O 0.00 -2.99 0.00", "O 2.57 -1.49 0.09", "H -2.55 -1.50 1.07", "Ti 0.80 -1.49 -1.08", "O 2.57 -4.47 -0.01", "O -2.58 -1.49 0.11", "Ti -1.69 0.07 -1.03", "Ti 0.90 -4.41 -1.03", "Ti 0.90 1.44 -1.04", "H 0.00 2.99 1.07", "H -0.01 -5.99 1.07", "O 2.58 1.50 -0.01", "Ti -1.69 -3.05 -1.03", "O -2.59 1.50 -0.01", "O -0.01 -5.97 0.10", "O -0.01 2.99 0.10"]}}, "as_the_other_functionals_relaxed_it": {"rev-vdW-DF2": {"lattice_longer_by_percent": 0.1, "distance_from_its_H_to_Ti_ang": 3.01}, "vdW-DF2": {"lattice_longer_by_percent": 2.5, "distance_from_its_H_to_Ti_ang": 3.15}}, "orbital_levels_from_the_vacuum_eV": {"about": "An empty level within 1.2 eV of the vacuum is left out.", "r²SCAN+rVV10": {"free_adsorbate": {"highest_filled": -6.84}}}, "runs_below": "They are those on the slab with its adsorbate, and any that ran out of memory. The references' had like inputs, and are left out with their warnings. The first steps were stopped after six on purpose, which the DFT code can call a failure.", "run_times": ["relaxations with a learned potential, and not DFT (116 atoms): 20 s on one shared H100.", "search for poses with the learned potential PET-MAD-S 1.6.0 and D3 (116 atoms): 851 s on 16 vCPUs (AMD EPYC).", "r²SCAN+rVV10 first steps from several poses in the DFT code, 3 runs (116 atoms): 533 to 691 s each on 8 vCPUs (AMD EPYC, Intel Xeon).", "r²SCAN+rVV10 relaxation, 3 runs (116 atoms): 239 to 790 s each on 8 vCPUs (AMD EPYC, Intel Xeon).", "r²SCAN+rVV10 forces at displaced structures, for vibrations, in the DFT code (116 atoms): 3,990 s on 8 vCPUs (Intel Xeon).", "r²SCAN+rVV10 single point, 3 runs (116 atoms): 434 to 610 s each on 8 vCPUs (AMD EPYC, Intel Xeon).", "rev-vdW-DF2 relaxation, 2 runs (116 atoms): 151 to 276 s each on 8 vCPUs (AMD EPYC, Intel Xeon).", "rev-vdW-DF2 single point, 2 runs (116 atoms): 190 to 308 s each on 8 vCPUs (Intel Xeon).", "vdW-DF2 relaxation, 2 runs (116 atoms): 265 to 451 s each on 8 vCPUs (AMD EPYC, Intel Xeon).", "vdW-DF2 single point, 2 runs (116 atoms): 124 to 137 s each on 8 vCPUs (AMD EPYC)."]}